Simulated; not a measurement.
{"formula": "ScZnGe", "space_group": "Pnma", "property": "plasma frequency and Fermi velocity", "method": {"name": "r²SCAN", "program": "The DFT code and BoltzTraP2 26.3.1", "known_error": "In our tests on 28 metals, its plasma frequencies missed the measured ones by 13% in the median and were mostly too high, most of all in the magnets Fe and FeSn, at 1.7 and 2.6 times the measured."}, "notes": ["BoltzTraP2 interpolated the bands from 450 irreducible k-points. The sums over the Fermi surface are at 300 K, without spin–orbit coupling. The plasma frequency is Drude's, unscreened. All electrons are taken to have one mean free path λ, which isn't calculated. Correlations that make electrons heavier are left out."], "caution": "The crystal's structure or ground state is in some doubt; see the notes after the results.", "structure": {"cell": {"a": 6.593, "b": 4.001, "c": 7.866}, "sites": [["Sc", "4c", 0.0166, 0.25, 0.1849], ["Zn", "4c", 0.1645, 0.25, 0.5773], ["Ge", "4c", 0.2702, 0.25, 0.8938]], "relaxed_in": "r²SCAN", "starting_structure": "a calculated one from the Alexandria database"}, "values": {"plasma_frequency_eV": 3.12, "rms_fermi_velocity_1e5_m_per_s": 3.21, "resistivity_times_mean_free_path_1e-16_ohm_m2": 17.8, "lowest_plasma_frequency_eV": 2.89, "highest_plasma_frequency_eV": 3.36, "resistivity_times_mean_free_path_along_best_axis_1e-16_ohm_m2": 15.5, "resistivity_times_mean_free_path_along_worst_axis_1e-16_ohm_m2": 23.1}, "ground_state": {"method": "r²SCAN", "program": "dft", "energy_above_hull_meV_per_atom": 20, "magnetic_order": "none"}, "notes_on_the_results": {"notes": ["The plasma frequency is 3.36 eV along b, 3.11 along a and 2.89 along c, with a root mean square of 3.12. On their own k-mesh, these sums have 0.63 states per eV and atom at the Fermi level.", "The resistivity times λ is 15.5 × 10⁻¹⁶ Ω m² along b, 16.4 along a and 23.1 along c, with a harmonic mean of 17.8.", "The remaining notes are on the crystal's structure and ground state.", "The crystal lies 20 meV per atom above another structure of this formula, one built by analogy with a form of YZnGe, in space group P6_3/mmc."]}, "run_times": {"this_property": ["r²SCAN single point with band energies, 5 runs (12 atoms, 224 k-points): from 13 s (bands at 75 k-points) to 17 s (bands at 320 k-points) on 16 vCPUs, summing to 77 s.", "BoltzTraP2, band interpolation and Boltzmann transport, 3 runs (12 atoms, 5 bands): from 3 s (75 irreducible k-points) to 4 s (450 irreducible k-points) on 4 vCPUs (AMD EPYC), summing to 10 s.", "Together these used 21 vCPU-minutes."]}}